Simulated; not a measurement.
{"material": "amorphous Al₀.₈Si₀.₂O₁.₃₇N₀.₁₅ on GaAs", "family": "amorphous insulators on silicon, germanium and other cubic channels", "design": {"channel": "GaAs", "host": "Al", "guest": "Si", "share": 0.2, "nitrogen": 0.1}, "what": "one periodic stack of amorphous Al₀.₈Si₀.₂O₁.₃₇N₀.₁₅ and GaAs(001), with two interfaces", "formula": "Al48Ga48As40N10O93Si12", "method": "A stack is periodic, with two abrupt interfaces on GaAs(001), and has no native oxide, interlayer, hydrogen or fixed charge. Both of the channel's faces end in Ga. The insulator has just enough extra anions to take the electrons of the faces' cut bonds. The insulator was melted and quenched between the faces by the learned potential PET-MAD, with every mass set to 25 u, under restraints that keep the channel whole, its back bonds free of anions, the anions apart and the film unpolarised. Then r²SCAN relaxed it for up to about eight steps at one k-point, with the channel's inner planes held, and lined up the two sides by the potentials at their atoms. The insulator's edges are medians over 6 cells of the glass alone, which PET-MAD quenched and r²SCAN relaxed. They are from PBE0 with 1/ε∞ of exact exchange, in one snapshot of PET-MAD's zero-point and 300 K vibrations. The channel's edges are HSE06's at r²SCAN's lattice, with the valence edge raised as spin–orbit coupling raises r²SCAN's. The code is our DFT code, but for the channel's lattice and spin–orbit shift and the glass's ε∞, which are VASP's.", "check_against_measurements": {"summary": "This method failed its check, against internal photoemission from one group on 12 channels and photoemission from seven groups on silicon. Between channels, a change in the insulator's conduction edge over the channel's valence edge was 0.68 eV off (root mean square), where 0.5 was allowed and predicting no change gives 0.70. A change of insulator was 0.69 eV off for electrons, against 0.64, and 0.87 for holes, against 0.92. Without silica, both were about twice as far off as predicting no change. Against internal photoemission, the conduction edges of insulators other than silica lay 0.5 eV too low on silicon, on average, and 0.5 eV too high on germanium. Barriers for holes were 0.7 eV too high on average, and Al₂O₃'s and HfO₂'s on silicon 0.9 to 2.3 eV too high. Nine of the alloy channels weren't compared, SiGe among them. The channel's gap, which the barrier for electrons subtracts, is unchecked, as are the density, the permittivity and the bonds.", "properties": {}}, "caveats": ["The potential feels no long-range field, and it sets where the ions near the interface end up, and so the interface's dipole. Melting eight pairs again in r²SCAN moved their mean barriers by up to 0.7 eV, and the standard errors leave that out.", "A stack has a gap if r²SCAN gives it over 0.3 eV at its one k-point. The others are averaged in, and the mean is unsound if they are the majority.", "By our own rule, a cell is partly crystallised if its cations' strongest Bragg peak is over half a perfect crystal's. Glassy ones have 0.15 to 0.4 of it, and some lie between.", "The hybrid's gaps of these glasses can miss those of real films by about 2 eV either way. Silica's is 9.9 eV against a measured 8.9 (Afanas'ev and Stesmans, 2000)."], "against_photoemission": "This very pair wasn't compared. In the check's Al₂O₃ on GaAs, the insulator's conduction edge over the channel's valence edge is 0.12 eV below one group's measured value, and the barrier for holes is 1.19 eV above what follows from that group's gap of the insulator. Nitrogen moves the valence edge, and this design may miss by another amount.", "this_stack": {"electron_barrier_ev": 2.614, "hole_barrier_ev": 3.17, "r2scan_gap_at_one_k_point_ev": 1.694}, "mean_of_all_stacks": {"electron_barrier_ev": 2.447, "hole_barrier_ev": 3.341, "percent_with_a_gap": 100.0}, "partly_crystallised": false, "strongest_bragg_peak_of_the_cations": 0.151, "mean_atom_of_the_channel_faces": {"bonds_to_insulator_anions": 2.0, "bonds_to_insulator_cations": 0.375, "bonds_along_the_face": 0.0, "share_with_under_four_bonds": 0.0}, "largest_force_left_ev_angstrom": 0.065, "quench_ps": 13.8, "structure_from_learned_potential": {"lattice_angstrom": [[11.336, 0.0, 0.0], [0.0, 11.336, 0.0], [0.0, 0.0, 32.053]], "sites_fractional": [["Ga", 0.0254, 0.0389, 0.4508], ["Ga", 0.2408, 0.2367, 0.4386], ["Ga", 0.989, 0.4963, 0.4394], ["Ga", 0.2813, 0.7809, 0.4407], ["Ga", 0.4954, 0.9926, 0.4296], ["Ga", 0.7833, 0.2745, 0.4379], ["Ga", 0.5116, 0.5265, 0.4581], ["Ga", 0.7284, 0.7514, 0.4336], ["As", 0.1279, 0.3792, 0.3982], ["As", 0.376, 0.1323, 0.393], ["As", 0.124, 0.8859, 0.4037], ["As", 0.3845, 0.6261, 0.4014], ["As", 0.6259, 0.3893, 0.4042], ["As", 0.8945, 0.1344, 0.3967], ["As", 0.6274, 0.881, 0.3874], ["As", 0.8705, 0.6285, 0.3967], ["Ga", 0.0082, 0.2574, 0.3514], ["Ga", 0.2473, 0.9997, 0.3537], ["Ga", 0.0031, 0.756, 0.3558], ["Ga", 0.2573, 0.5065, 0.3552], ["Ga", 0.5096, 0.2617, 0.3548], ["Ga", 0.7624, 0.0115, 0.3516], ["Ga", 0.4968, 0.7443, 0.3516], ["Ga", 0.746, 0.5008, 0.3542], ["As", 0.125, 0.125, 0.3095], ["As", 0.375, 0.375, 0.3095], ["As", 0.125, 0.625, 0.3095], ["As", 0.375, 0.875, 0.3095], ["As", 0.625, 0.125, 0.3095], ["As", 0.875, 0.375, 0.3095], ["As", 0.625, 0.625, 0.3095], ["As", 0.875, 0.875, 0.3095], ["Ga", 0.0, 0.0, 0.2653], ["Ga", 0.25, 0.25, 0.2653], ["Ga", 0.0, 0.5, 0.2653], ["Ga", 0.25, 0.75, 0.2653], ["Ga", 0.5, 0.0, 0.2653], ["Ga", 0.75, 0.25, 0.2653], ["Ga", 0.5, 0.5, 0.2653], ["Ga", 0.75, 0.75, 0.2653], ["As", 0.125, 0.375, 0.221], ["As", 0.375, 0.125, 0.221], ["As", 0.125, 0.875, 0.221], ["As", 0.375, 0.625, 0.221], ["As", 0.625, 0.375, 0.221], ["As", 0.875, 0.125, 0.221], ["As", 0.625, 0.875, 0.221], ["As", 0.875, 0.625, 0.221], ["Ga", 0.0, 0.25, 0.1768], ["Ga", 0.25, 0.0, 0.1768], ["Ga", 0.0, 0.75, 0.1768], ["Ga", 0.25, 0.5, 0.1768], ["Ga", 0.5, 0.25, 0.1768], ["Ga", 0.75, 0.0, 0.1768], ["Ga", 0.5, 0.75, 0.1768], ["Ga", 0.75, 0.5, 0.1768], ["As", 0.125, 0.125, 0.1326], ["As", 0.375, 0.375, 0.1326], ["As", 0.125, 0.625, 0.1326], ["As", 0.375, 0.875, 0.1326], ["As", 0.625, 0.125, 0.1326], ["As", 0.875, 0.375, 0.1326], ["As", 0.625, 0.625, 0.1326], ["As", 0.875, 0.875, 0.1326], ["Ga", 0.0046, 0.9964, 0.0876], ["Ga", 0.2527, 0.2448, 0.0902], ["Ga", 0.0068, 0.4977, 0.087], ["Ga", 0.2532, 0.7458, 0.0837], ["Ga", 0.5009, 0.9946, 0.0891], ["Ga", 0.756, 0.249, 0.0897], ["Ga", 0.4975, 0.5039, 0.0876], ["Ga", 0.7534, 0.7509, 0.0872], ["As", 0.1304, 0.3637, 0.0447], ["As", 0.3711, 0.1143, 0.0477], ["As", 0.135, 0.8866, 0.04], ["As", 0.3718, 0.6054, 0.0353], ["As", 0.6416, 0.3862, 0.0481], ["As", 0.874, 0.1222, 0.044], ["As", 0.6225, 0.8711, 0.0422], ["As", 0.8917, 0.6371, 0.0421], ["Ga", 0.0156, 0.2264, 0.0008], ["Ga", 0.2388, 0.0205, 0.9874], ["Ga", 0.9956, 0.7837, 0.9956], ["Ga", 0.2786, 0.4255, 0.9911], ["Ga", 0.5118, 0.2467, 0.0173], ["Ga", 0.7182, 0.0315, 0.003], ["Ga", 0.5195, 0.7231, 0.9973], ["Ga", 0.7583, 0.5191, 0.0023], ["O", 0.3826, 0.9019, 0.4601], ["O", 0.811, 0.0133, 0.8025], ["Si", 0.1602, 0.6134, 0.5046], ["Al", 0.7184, 0.999, 0.5975], ["Al", 0.6385, 0.7258, 0.7939], ["Si", 0.9567, 0.3746, 0.8248], ["O", 0.6694, 0.4148, 0.7473], ["O", 0.2407, 0.6572, 0.8998], ["O", 0.9738, 0.4452, 0.5626], ["O", 0.2973, 0.4784, 0.6008], ["Al", 0.6011, 0.5048, 0.5487], ["Al", 0.1596, 0.5218, 0.5769], ["O", 0.2661, 0.2639, 0.5585], ["Al", 0.7313, 0.0101, 0.4904], ["O", 0.5161, 0.8286, 0.5342], ["O", 0.7666, 0.6694, 0.7645], ["Si", 0.1696, 0.7602, 0.9229], ["O", 0.7063, 0.192, 0.7561], ["O", 0.5279, 0.3844, 0.8339], ["Si", 0.256, 0.2003, 0.8607], ["Al", 0.6329, 0.7469, 0.5097], ["O", 0.7611, 0.349, 0.6148], ["N", 0.36, 0.0392, 0.5444], ["Al", 0.4049, 0.1948, 0.9386], ["Al", 0.4775, 0.1383, 0.5773], ["Al", 0.2363, 0.9199, 0.8405], ["O", 0.7548, 0.0393, 0.9444], ["O", 0.8959, 0.3827, 0.4682], ["Al", 0.17, 0.3958, 0.762], ["N", 0.0791, 0.9913, 0.8225], ["O", 0.7902, 0.9647, 0.6876], ["O", 0.5649, 0.2268, 0.5488], ["Al", 0.5468, 0.542, 0.857], ["O", 0.8198, 0.1005, 0.6175], ["Al", 0.661, 0.565, 0.9284], ["O", 0.2227, 0.0683, 0.6174], ["Al", 0.6357, 0.4133, 0.644], ["O", 0.8532, 0.4359, 0.7995], ["O", 0.5811, 0.0619, 0.8216], ["O", 0.9756, 0.2858, 0.9474], ["O", 0.4191, 0.5197, 0.6717], ["O", 0.7681, 0.8295, 0.9127], ["O", 0.2866, 0.2407, 0.9079], ["Al", 0.3357, 0.3934, 0.5218], ["Al", 0.8767, 0.719, 0.7303], ["N", 0.6598, 0.6602, 0.5558], ["O", 0.5607, 0.863, 0.6846], ["O", 0.3771, 0.9064, 0.7501], ["O", 0.7257, 0.4126, 0.5308], ["Si", 0.2038, 0.3149, 0.6928], ["Al", 0.9966, 0.1135, 0.8533], ["Al", 0.447, 0.945, 0.5088], ["O", 0.9301, 0.2203, 0.8164], ["O", 0.6065, 0.6651, 0.8894], ["O", 0.406, 0.3092, 0.9772], ["Al", 0.9575, 0.9361, 0.7847], ["Al", 0.7369, 0.5129, 0.7805], ["O", 0.9054, 0.0284, 0.4895], ["O", 0.1833, 0.4088, 0.9478], ["Al", 0.8305, 0.5756, 0.67], ["O", 0.0605, 0.7155, 0.9496], ["O", 0.9372, 0.8166, 0.8218], ["O", 0.7932, 0.7273, 0.6841], ["N", 0.4788, 0.473, 0.5115], ["O", 0.6422, 0.5813, 0.8163], ["O", 0.6142, 0.6607, 0.4636], ["Al", 0.6659, 0.1618, 0.9293], ["Al", 0.8846, 0.3844, 0.5236], ["O", 0.9531, 0.3963, 0.8738], ["Al", 0.5377, 0.77, 0.5868], ["O", 0.0504, 0.6091, 0.4721], ["O", 0.3954, 0.5658, 0.8427], ["O", 0.6973, 0.5098, 0.6768], ["N", 0.2037, 0.4803, 0.5214], ["Si", 0.0039, 0.8927, 0.8571], ["O", 0.3502, 0.8479, 0.8727], ["O", 0.0163, 0.9891, 0.6659], ["Si", 0.3614, 0.7714, 0.766], ["O", 0.6353, 0.917, 0.7602], ["O", 0.2532, 0.7126, 0.4899], ["Al", 0.2552, 0.2208, 0.6113], ["Al", 0.7829, 0.724, 0.5889], ["O", 0.3304, 0.2678, 0.4852], ["Al", 0.327, 0.5354, 0.7163], ["O", 0.0803, 0.4115, 0.8043], ["Al", 0.0614, 0.7409, 0.5934], ["N", 0.9335, 0.9927, 0.888], ["O", 0.7178, 0.1783, 0.4786], ["O", 0.4171, 0.8881, 0.6116], ["O", 0.369, 0.0431, 0.9499], ["Al", 0.8124, 0.2281, 0.6439], ["O", 0.5772, 0.0576, 0.6103], ["O", 0.7543, 0.0234, 0.5451], ["O", 0.7949, 0.4877, 0.9445], ["O", 0.1144, 0.6618, 0.5508], ["O", 0.5959, 0.2885, 0.6806], ["Si", 0.6726, 0.9653, 0.8058], ["O", 0.9495, 0.8563, 0.7356], ["O", 0.2685, 0.7803, 0.8078], ["Al", 0.8829, 0.4531, 0.606], ["Al", 0.511, 0.9459, 0.7286], ["O", 0.9585, 0.6076, 0.7066], ["O", 0.5687, 0.0119, 0.4819], ["O", 0.1131, 0.1987, 0.8737], ["O", 0.3193, 0.0684, 0.8509], ["Si", 0.8487, 0.9375, 0.928], ["O", 0.3118, 0.6814, 0.732], ["O", 0.9202, 0.794, 0.5873], ["O", 0.735, 0.8455, 0.4833], ["Al", 0.3844, 0.4189, 0.8164], ["O", 0.2495, 0.8591, 0.9477], ["Al", 0.4569, 0.2112, 0.6752], ["O", 0.1223, 0.837, 0.8793], ["Si", 0.6979, 0.2978, 0.7221], ["O", 0.8166, 0.2683, 0.6951], ["Al", 0.6984, 0.2531, 0.5278], ["O", 0.9418, 0.0655, 0.7434], ["O", 0.2948, 0.2957, 0.8273], ["O", 0.4939, 0.7937, 0.9483], ["O", 0.6362, 0.6146, 0.9793], ["O", 0.8569, 0.2374, 0.5395], ["O", 0.5344, 0.9453, 0.8952], ["N", 0.7426, 0.2714, 0.8993], ["N", 0.5212, 0.1864, 0.8997], ["O", 0.3229, 0.4527, 0.7672], ["O", 0.1584, 0.2852, 0.6461], ["O", 0.4106, 0.208, 0.6217], ["Al", 0.2898, 0.9486, 0.59], ["Si", 0.9239, 0.9759, 0.7028], ["Al", 0.1335, 0.2718, 0.9302], ["Al", 0.6283, 0.8195, 0.8915], ["O", 0.8257, 0.5934, 0.6142], ["Al", 0.5054, 0.963, 0.6467], ["O", 0.4405, 0.6638, 0.6045], ["O", 0.4897, 0.7285, 0.782], ["O", 0.6127, 0.1555, 0.9831], ["Al", 0.2635, 0.1557, 0.5184], ["Al", 0.0777, 0.0017, 0.6162], ["O", 0.539, 0.4593, 0.6031], ["Si", 0.415, 0.5348, 0.6217], ["Al", 0.3192, 0.6975, 0.8557], ["Al", 0.7083, 0.8435, 0.6691], ["O", 0.5745, 0.4581, 0.904], ["O", 0.1551, 0.8668, 0.5992], ["Al", 0.4889, 0.0643, 0.8644], ["O", 0.6658, 0.8402, 0.8329], ["O", 0.1554, 0.1256, 0.4756], ["O", 0.1434, 0.263, 0.7347], ["N", 0.1808, 0.4663, 0.7044], ["Al", 0.864, 0.3614, 0.9168], ["N", 0.6802, 0.8433, 0.6119], ["O", 0.9449, 0.4461, 0.6552], ["O", 0.912, 0.9053, 0.9718], ["O", 0.3432, 0.2854, 0.6967], ["Al", 0.5983, 0.3195, 0.8789], ["Al", 0.8423, 0.151, 0.7752], ["O", 0.0272, 0.0642, 0.5708], ["Al", 0.3984, 0.8957, 0.9259], ["O", 0.1408, 0.1484, 0.9701], ["Al", 0.9034, 0.0886, 0.5427], ["Al", 0.0639, 0.5335, 0.6737], ["O", 0.0979, 0.607, 0.6245], ["O", 0.4795, 0.0629, 0.6905]]}, "structure_after_r2scan": {"lattice_angstrom": [[11.336, 0.0, 0.0], [0.0, 11.336, 0.0], [0.0, 0.0, 32.053]], "sites_fractional": [["Ga", 0.0182, 0.032, 0.451], ["Ga", 0.2353, 0.2294, 0.4393], ["Ga", 0.9827, 0.4901, 0.4404], ["Ga", 0.275, 0.7736, 0.4413], ["Ga", 0.4902, 0.9871, 0.431], ["Ga", 0.7776, 0.2668, 0.4393], ["Ga", 0.5075, 0.5171, 0.4589], ["Ga", 0.7245, 0.7436, 0.435], ["As", 0.1255, 0.3762, 0.3995], ["As", 0.373, 0.128, 0.3939], ["As", 0.1199, 0.8809, 0.404], ["As", 0.3818, 0.6219, 0.4019], ["As", 0.6234, 0.3838, 0.4047], ["As", 0.8913, 0.1312, 0.3973], ["As", 0.6254, 0.8775, 0.389], ["As", 0.8676, 0.6243, 0.3972], ["Ga", 0.0063, 0.2555, 0.352], ["Ga", 0.2444, 0.9961, 0.3541], ["Ga", 0.0005, 0.7527, 0.3559], ["Ga", 0.2546, 0.5038, 0.3554], ["Ga", 0.507, 0.2584, 0.3551], ["Ga", 0.7596, 0.0086, 0.3523], ["Ga", 0.4944, 0.7419, 0.3522], ["Ga", 0.7433, 0.4974, 0.3544], ["As", 0.125, 0.125, 0.3095], ["As", 0.375, 0.375, 0.3095], ["As", 0.125, 0.625, 0.3095], ["As", 0.375, 0.875, 0.3095], ["As", 0.625, 0.125, 0.3095], ["As", 0.875, 0.375, 0.3095], ["As", 0.625, 0.625, 0.3095], ["As", 0.875, 0.875, 0.3095], ["Ga", 0.0, 0.0, 0.2653], ["Ga", 0.25, 0.25, 0.2653], ["Ga", 0.0, 0.5, 0.2653], ["Ga", 0.25, 0.75, 0.2653], ["Ga", 0.5, 0.0, 0.2653], ["Ga", 0.75, 0.25, 0.2653], ["Ga", 0.5, 0.5, 0.2653], ["Ga", 0.75, 0.75, 0.2653], ["As", 0.125, 0.375, 0.221], ["As", 0.375, 0.125, 0.221], ["As", 0.125, 0.875, 0.221], ["As", 0.375, 0.625, 0.221], ["As", 0.625, 0.375, 0.221], ["As", 0.875, 0.125, 0.221], ["As", 0.625, 0.875, 0.221], ["As", 0.875, 0.625, 0.221], ["Ga", 0.0, 0.25, 0.1768], ["Ga", 0.25, 0.0, 0.1768], ["Ga", 0.0, 0.75, 0.1768], ["Ga", 0.25, 0.5, 0.1768], ["Ga", 0.5, 0.25, 0.1768], ["Ga", 0.75, 0.0, 0.1768], ["Ga", 0.5, 0.75, 0.1768], ["Ga", 0.75, 0.5, 0.1768], ["As", 0.125, 0.125, 0.1326], ["As", 0.375, 0.375, 0.1326], ["As", 0.125, 0.625, 0.1326], ["As", 0.375, 0.875, 0.1326], ["As", 0.625, 0.125, 0.1326], ["As", 0.875, 0.375, 0.1326], ["As", 0.625, 0.625, 0.1326], ["As", 0.875, 0.875, 0.1326], ["Ga", 0.0031, 0.9963, 0.0877], ["Ga", 0.2476, 0.2498, 0.0909], ["Ga", 0.0031, 0.5012, 0.0875], ["Ga", 0.2521, 0.7455, 0.0836], ["Ga", 0.5004, 0.9937, 0.0896], ["Ga", 0.7529, 0.2504, 0.0899], ["Ga", 0.4952, 0.5057, 0.0871], ["Ga", 0.7514, 0.751, 0.0874], ["As", 0.1229, 0.3657, 0.0452], ["As", 0.3684, 0.1181, 0.0502], ["As", 0.1308, 0.8845, 0.0396], ["As", 0.3654, 0.6036, 0.0349], ["As", 0.6375, 0.3856, 0.0476], ["As", 0.8679, 0.1203, 0.0449], ["As", 0.6181, 0.8689, 0.0425], ["As", 0.8869, 0.6364, 0.0422], ["Ga", 0.0045, 0.2289, 0.0021], ["Ga", 0.2338, 0.0326, 0.9947], ["Ga", 0.9888, 0.7807, 0.9955], ["Ga", 0.269, 0.4191, 0.9903], ["Ga", 0.5056, 0.2482, 0.0168], ["Ga", 0.7119, 0.0288, 0.0042], ["Ga", 0.5152, 0.7202, 0.9978], ["Ga", 0.7539, 0.5176, 0.0018], ["O", 0.3761, 0.8947, 0.4604], ["O", 0.7943, 0.9969, 0.8033], ["Si", 0.1524, 0.6042, 0.5051], ["Al", 0.7093, 0.9883, 0.5994], ["Al", 0.6226, 0.7125, 0.797], ["Si", 0.9378, 0.3583, 0.8239], ["O", 0.641, 0.3973, 0.7506], ["O", 0.2174, 0.6378, 0.8974], ["O", 0.9661, 0.4344, 0.564], ["O", 0.2872, 0.4664, 0.6002], ["Al", 0.5924, 0.493, 0.5497], ["Al", 0.1473, 0.5069, 0.5764], ["O", 0.2517, 0.2512, 0.5589], ["Al", 0.7238, 0.9998, 0.4918], ["O", 0.5069, 0.8162, 0.5347], ["O", 0.749, 0.6535, 0.7664], ["Si", 0.1572, 0.7418, 0.9236], ["O", 0.6875, 0.175, 0.7566], ["O", 0.5092, 0.3718, 0.8361], ["Si", 0.238, 0.1877, 0.8617], ["Al", 0.6253, 0.7355, 0.5106], ["O", 0.7498, 0.3341, 0.6166], ["N", 0.3508, 0.0281, 0.5454], ["Al", 0.3888, 0.184, 0.9392], ["Al", 0.4686, 0.1262, 0.5781], ["Al", 0.2193, 0.9063, 0.8418], ["O", 0.7427, 0.0331, 0.9457], ["O", 0.8896, 0.3752, 0.4691], ["Al", 0.1551, 0.3788, 0.7618], ["N", 0.0627, 0.9766, 0.8243], ["O", 0.7769, 0.945, 0.6899], ["O", 0.5576, 0.2152, 0.5503], ["Al", 0.5276, 0.5298, 0.8588], ["O", 0.8058, 0.0886, 0.6227], ["Al", 0.6462, 0.5547, 0.9291], ["O", 0.2116, 0.0534, 0.6187], ["Al", 0.6236, 0.3976, 0.6452], ["O", 0.8329, 0.418, 0.7988], ["O", 0.5666, 0.05, 0.8225], ["O", 0.9629, 0.2818, 0.9483], ["O", 0.4046, 0.5054, 0.6724], ["O", 0.747, 0.8207, 0.9165], ["O", 0.27, 0.2297, 0.9089], ["Al", 0.3269, 0.3846, 0.5218], ["Al", 0.86, 0.7008, 0.732], ["N", 0.6499, 0.648, 0.5568], ["O", 0.5471, 0.8477, 0.6853], ["O", 0.3639, 0.8911, 0.7504], ["O", 0.7191, 0.4012, 0.5327], ["Si", 0.1908, 0.2993, 0.6928], ["Al", 0.9803, 0.0995, 0.8539], ["Al", 0.439, 0.9339, 0.5097], ["O", 0.9119, 0.2045, 0.8167], ["O", 0.5866, 0.6537, 0.8912], ["O", 0.393, 0.3007, 0.9774], ["Al", 0.9412, 0.9196, 0.7865], ["Al", 0.715, 0.4972, 0.7817], ["O", 0.8985, 0.018, 0.49], ["O", 0.1704, 0.4032, 0.9481], ["Al", 0.8169, 0.558, 0.6714], ["O", 0.0456, 0.7025, 0.9506], ["O", 0.9225, 0.8011, 0.8242], ["O", 0.7752, 0.7081, 0.686], ["N", 0.4703, 0.4646, 0.5123], ["O", 0.6262, 0.567, 0.819], ["O", 0.6111, 0.6504, 0.4642], ["Al", 0.6513, 0.1529, 0.9303], ["Al", 0.8783, 0.3736, 0.5243], ["O", 0.9367, 0.383, 0.8729], ["Al", 0.528, 0.7569, 0.5872], ["O", 0.0389, 0.6035, 0.4741], ["O", 0.377, 0.5514, 0.8435], ["O", 0.6877, 0.4865, 0.6803], ["N", 0.1938, 0.4693, 0.5208], ["Si", 0.9889, 0.8788, 0.8591], ["O", 0.3328, 0.8324, 0.8736], ["O", 0.0054, 0.9674, 0.668], ["Si", 0.3469, 0.7575, 0.7674], ["O", 0.6179, 0.8994, 0.7622], ["O", 0.2457, 0.7036, 0.4903], ["Al", 0.2425, 0.206, 0.6114], ["Al", 0.7721, 0.7101, 0.5903], ["O", 0.3254, 0.2572, 0.4862], ["Al", 0.3124, 0.5201, 0.7171], ["O", 0.061, 0.3942, 0.8029], ["Al", 0.053, 0.7259, 0.5945], ["N", 0.9165, 0.9799, 0.8891], ["O", 0.711, 0.1692, 0.4796], ["O", 0.406, 0.8736, 0.6119], ["O", 0.3494, 0.0325, 0.9519], ["Al", 0.8023, 0.2181, 0.6477], ["O", 0.5655, 0.0431, 0.6109], ["O", 0.7474, 0.0151, 0.5469], ["O", 0.7828, 0.4809, 0.9443], ["O", 0.1085, 0.6502, 0.5518], ["O", 0.5824, 0.2725, 0.6813], ["Si", 0.6557, 0.9495, 0.8077], ["O", 0.9339, 0.838, 0.7377], ["O", 0.2506, 0.7684, 0.8081], ["Al", 0.8707, 0.4392, 0.6066], ["Al", 0.4975, 0.9312, 0.7291], ["O", 0.9446, 0.5919, 0.7074], ["O", 0.5616, 0.0026, 0.4839], ["O", 0.0956, 0.186, 0.8751], ["O", 0.302, 0.056, 0.8525], ["Si", 0.8324, 0.9275, 0.9293], ["O", 0.2992, 0.6655, 0.7336], ["O", 0.9108, 0.7761, 0.5892], ["O", 0.7276, 0.8359, 0.4852], ["Al", 0.3672, 0.4059, 0.8173], ["O", 0.2453, 0.8269, 0.9496], ["Al", 0.4434, 0.1955, 0.6754], ["O", 0.108, 0.8281, 0.8822], ["Si", 0.6793, 0.2849, 0.724], ["O", 0.8031, 0.2598, 0.6989], ["Al", 0.6912, 0.2415, 0.5292], ["O", 0.9265, 0.0482, 0.7445], ["O", 0.2771, 0.283, 0.8285], ["O", 0.4928, 0.7917, 0.9482], ["O", 0.6276, 0.6083, 0.9802], ["O", 0.8512, 0.2264, 0.5403], ["O", 0.5127, 0.9371, 0.8958], ["N", 0.7267, 0.2629, 0.9007], ["N", 0.5062, 0.1758, 0.901], ["O", 0.3069, 0.4371, 0.7679], ["O", 0.1454, 0.2703, 0.6462], ["O", 0.3983, 0.1947, 0.6219], ["Al", 0.2791, 0.9354, 0.5905], ["Si", 0.9109, 0.9566, 0.7044], ["Al", 0.1196, 0.2664, 0.9309], ["Al", 0.6034, 0.8084, 0.8979], ["O", 0.8085, 0.5771, 0.6158], ["Al", 0.4935, 0.9481, 0.6472], ["O", 0.4329, 0.6504, 0.6058], ["O", 0.4722, 0.7148, 0.7861], ["O", 0.6038, 0.1507, 0.9849], ["Al", 0.2561, 0.1453, 0.5186], ["Al", 0.0671, 0.9851, 0.6183], ["O", 0.5288, 0.446, 0.6045], ["Si", 0.404, 0.5214, 0.6223], ["Al", 0.3008, 0.6837, 0.8553], ["Al", 0.6947, 0.8266, 0.6701], ["O", 0.5579, 0.4468, 0.9061], ["O", 0.1455, 0.8523, 0.6005], ["Al", 0.4731, 0.0552, 0.8647], ["O", 0.6486, 0.8272, 0.8357], ["O", 0.1485, 0.1175, 0.4758], ["O", 0.1306, 0.2459, 0.7346], ["N", 0.1668, 0.4501, 0.705], ["Al", 0.8497, 0.3526, 0.9167], ["N", 0.67, 0.8306, 0.6129], ["O", 0.9324, 0.43, 0.6558], ["O", 0.8982, 0.8988, 0.9733], ["O", 0.3303, 0.2702, 0.6971], ["Al", 0.5827, 0.3092, 0.8804], ["Al", 0.8244, 0.1338, 0.7752], ["O", 0.0133, 0.0494, 0.5737], ["Al", 0.3802, 0.8834, 0.927], ["O", 0.1316, 0.1511, 0.9739], ["Al", 0.8967, 0.0772, 0.5428], ["Al", 0.0506, 0.5182, 0.6741], ["O", 0.0862, 0.5917, 0.6254], ["O", 0.4658, 0.0477, 0.6908]]}, "definitions": "The barrier for holes is the channel's valence edge less the insulator's, and that for electrons is the insulator's conduction edge less the channel's. By our own rule, the glass's valence edge passes over one filled level for every 20 anions, which in oxides usually puts it 0.2 to 0.7 eV under the highest, and with nitrogen can put it further. Its conduction edge passes over up to as many empty levels that are spread over fewer than ten atoms.", "run_times": ["r²SCAN and HSE06 on the channel's crystal in our DFT code (8 atoms): 46 s on 16 vCPUs (Intel Xeon).", "melt, quench and vibrations of the glass with PET-MAD, 6 runs (126 atoms): 1,116 to 2,886 s each on 4 vCPUs (AMD EPYC, Intel Xeon).", "r²SCAN relaxation of the glass in our DFT code, 6 runs (126 atoms): 120 to 196 s each on 16 vCPUs (AMD EPYC, Intel Xeon).", "levels of the glass in our DFT code, once with HSE06 and twice with dielectric-dependent PBE0, 6 runs (126 atoms): 139 to 372 s each on 16 vCPUs (AMD EPYC).", "melt and quench of the insulator on the channel with PET-MAD, 10 runs (251 atoms): 688 to 3,510 s each on 16 vCPUs (AMD EPYC, Intel Xeon).", "r²SCAN relaxation of the stack in our DFT code, 10 runs (251 atoms): 150 to 389 s each on 16 vCPUs (AMD EPYC, Intel Xeon)."]}